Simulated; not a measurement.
{"formula": "Yb2Ni12P7", "space_group": "P-6", "property": "formation and cohesive energy", "units": {"formation energy": "eV per atom", "cohesive energy": "eV per atom"}, "notes": ["These energies are for 0 K, without zero-point motion, and without spin–orbit coupling unless their method names it.", "The starting structure is a calculated one from the Materials Project, with 21 atoms in the primitive cell.", "Each ground state has the lowest of a few collinear magnetic orders, which needn't be the real crystal's.", "A method without structure_from relaxed the crystal itself. Its time sums all of its runs on this crystal, with any search of magnetic orders. A method with structure_from starts from that ground state, whose runs its time leaves out, and so does one with relaxed_again_from, which then relaxes the crystal by its own method. Runs on elements and free atoms, which many crystals share, are mostly left out too. Machines differ, so like runs' times can differ severalfold. K-points are counted before symmetry."], "notes_on_several_methods": [{"methods": ["r²SCAN", "r²SCAN+D3", "r²SCAN+D4", "r²SCAN+rVV10", "r²SCAN+rVV10, corrected for spin–orbit coupling", "r²SCAN, corrected for spin–orbit coupling"], "note": "r²SCAN binds trivalent Yb too weakly, by about 0.6 eV for each Yb atom beyond its usual error, and a compound of divalent Yb too weakly as well, in our tests against measurement. It also puts Yb's filled 4f levels too high, which narrows the gap of a compound of divalent Yb or closes it."}, {"methods": ["B3LYP", "HSE06", "HSE06+D3", "HSEsol", "PBE0", "r²SCANh", "HSE06, corrected for spin–orbit coupling"], "note": "Elemental Ni's magnetic order and energy are in doubt, since its d orbitals have several states. In our tests in HSE06, a ferromagnet of lower symmetry lay 0.05 eV per atom below the cubic one that was compared."}], "calculated": {"the local density approximation": [{"method": "LDA", "program": "our DFT code", "notes": ["Its PAW files were made for PBE, and in tests two programs' LDA formation energies typically differed by 0.01 eV per atom, and by 0.02 in oxides."], "values": {"formation energy": -0.863}, "magnetic_order": "none", "vCPU_hours": 13, "longest_run": "Our DFT code, LDA single point (42 atoms, 80 k-points, spin-polarised, light settings): 21 min on 16 vCPUs (Intel Xeon)"}], "GGAs": [{"method": "BLYP", "program": "our DFT code", "values": {"formation energy": -0.58}, "magnetic_order": "none", "vCPU_hours": 9.8, "longest_run": "Our DFT code, BLYP single point (42 atoms, 80 k-points, spin-polarised, light settings): 7.7 min on 16 vCPUs (Intel Xeon)"}, {"method": "PBE", "program": "our DFT code", "values": {"formation energy": -0.74}, "magnetic_order": "none", "vCPU_hours": 8.6, "longest_run": "Our DFT code, PBE single point (21 atoms, 160 k-points, spin-polarised, light settings): 8.7 min on 4 vCPUs (Intel Xeon)"}, {"method": "PBEsol", "program": "our DFT code", "values": {"formation energy": -0.828}, "magnetic_order": "none", "vCPU_hours": 8.8, "longest_run": "Our DFT code, PBEsol single point (21 atoms, 160 k-points, spin-polarised, light settings): 9.2 min on 4 vCPUs (Intel Xeon)"}, {"method": "revPBE", "program": "our DFT code", "values": {"formation energy": -0.698}, "magnetic_order": "none", "vCPU_hours": 11, "longest_run": "Our DFT code, revPBE single point (21 atoms, 160 k-points, spin-polarised, light settings): 12 min on 4 vCPUs (Intel Xeon)"}, {"method": "RPBE", "program": "our DFT code", "values": {"formation energy": -0.683}, "magnetic_order": "none", "vCPU_hours": 9.9, "longest_run": "Our DFT code, RPBE single point (21 atoms, 160 k-points, spin-polarised, light settings): 12 min on 4 vCPUs (Intel Xeon)"}], "GGAs with dispersion forces": [{"method": "PBE+D3", "program": "our DFT code", "values": {"formation energy": -0.829}, "magnetic_order": "none", "vCPU_hours": 11, "longest_run": "Our DFT code, PBE+D3 single point (21 atoms, 160 k-points, spin-polarised, light settings): 13 min on 16 vCPUs (Intel Xeon)"}, {"method": "revPBE+D3", "program": "our DFT code", "values": {"formation energy": -0.871}, "magnetic_order": "none", "vCPU_hours": 9.0, "longest_run": "Our DFT code, revPBE+D3 single point (21 atoms, 160 k-points, spin-polarised, light settings): 11 min on 4 vCPUs (Intel Xeon)"}, {"method": "rVV10", "program": "VASP 6.6.1", "values": {"formation energy": -0.64}, "magnetic_order": "none"}], "meta-GGAs": [{"method": "r²SCAN", "program": "our DFT code", "values": {"formation energy": -0.778, "cohesive energy": 4.76}, "magnetic_order": "none", "vCPU_hours": 16, "longest_run": "Our DFT code, r²SCAN single point (21 atoms, 63 k-points, spin-polarised): 8.0 min on 4 vCPUs (Intel Xeon)"}, {"method": "r²SCAN+D3", "program": "our DFT code", "values": {"formation energy": -0.824}, "magnetic_order": "none", "vCPU_hours": 12, "longest_run": "Our DFT code, r²SCAN+D3 single point (42 atoms, 80 k-points, spin-polarised, light settings): 9.6 min on 16 vCPUs (Intel Xeon)"}, {"method": "r²SCAN+D4", "program": "our DFT code", "values": {"formation energy": -0.803}, "magnetic_order": "none", "vCPU_hours": 15, "longest_run": "Our DFT code, r²SCAN+D4 single point (21 atoms, 160 k-points, spin-polarised, light settings): 11 min on 16 vCPUs (Intel Xeon)"}, {"method": "r²SCAN+rVV10", "program": "our DFT code", "values": {"formation energy": -0.799, "cohesive energy": 5.0}, "magnetic_order": "none", "vCPU_hours": 14, "longest_run": "Our DFT code, r²SCAN+rVV10 single point (21 atoms, 63 k-points, spin-polarised): 9.6 min on 4 vCPUs (Intel Xeon)"}, {"method": "r²SCAN+rVV10, corrected for spin–orbit coupling", "program": "our DFT code", "structure_from": "r²SCAN+rVV10", "spin_orbit_shift_from": {"formation energy": "r²SCAN+rVV10+SOC in our DFT code"}, "values": {"formation energy": -0.804}, "vCPU_hours": 4.0, "longest_run": "Our DFT code, r²SCAN+rVV10+SOC single point with density of states (21 atoms, 128 k-points, 1,024-point k-mesh for the density of states): 15 min on 16 vCPUs (Intel Xeon)"}, {"method": "r²SCAN, corrected for spin–orbit coupling", "program": "our DFT code", "structure_from": "r²SCAN", "spin_orbit_shift_from": {"formation energy": "r²SCAN+SOC in our DFT code"}, "values": {"formation energy": -0.784}, "vCPU_hours": 2.1, "longest_run": "Our DFT code, r²SCAN+SOC single point with density of states (21 atoms, 128 k-points, 1,024-point k-mesh for the density of states): 8.0 min on 16 vCPUs (AMD EPYC)"}], "hybrid functionals": [{"method": "B3LYP", "program": "our DFT code", "values": {"formation energy": -0.607}, "magnetic_order": "none", "vCPU_hours": 25, "longest_run": "Our DFT code, B3LYP relaxation (21 atoms, 63 k-points, 6 steps): 12 min on 16 vCPUs (AMD EPYC)"}, {"method": "HSE06", "program": "our DFT code", "values": {"formation energy": -0.719}, "magnetic_order": "ferromagnetic", "vCPU_hours": 52, "longest_run": "Our DFT code, HSE06 relaxation (21 atoms, 63 k-points, 5 steps): 29 min on 16 vCPUs (Intel Xeon)", "notes_on_the_results": {"notes": ["Its formation energy is from fcc Yb (space group Fm-3m), fcc Ni (space group Fm-3m, antiferromagnetic in the lowest state that our search found in HSE06, unlike the real metal) and black P (space group Cmce; measured enthalpies usually start from red P or else from white P, which lies higher)."]}}, {"method": "HSE06+D3", "program": "our DFT code", "values": {"formation energy": -0.863}, "magnetic_order": "ferromagnetic", "vCPU_hours": 46, "longest_run": "Our DFT code, HSE06+D3 relaxation (21 atoms, 63 k-points, spin-polarised, 6 steps): 24 min on 32 vCPUs (AMD EPYC)"}, {"method": "HSEsol", "program": "our DFT code", "values": {"formation energy": -0.804}, "magnetic_order": "ferromagnetic", "vCPU_hours": 54, "longest_run": "Our DFT code, HSEsol single point (21 atoms, 63 k-points, spin-polarised): 24 min on 32 vCPUs (Intel Xeon)"}, {"method": "PBE0", "program": "our DFT code", "values": {"formation energy": -0.713}, "magnetic_order": "none", "vCPU_hours": 32, "longest_run": "Our DFT code, PBE0 relaxation (21 atoms, 63 k-points, 5 steps): 21 min on 16 vCPUs (Intel Xeon)", "notes_on_the_results": {"notes": ["Its formation energy is from fcc Yb (space group Fm-3m), fcc Ni (space group Fm-3m, antiferromagnetic in the lowest state that our search found in PBE0, unlike the real metal) and black P (space group Cmce; measured enthalpies usually start from red P or else from white P, which lies higher)."]}}, {"method": "r²SCANh", "program": "our DFT code", "values": {"formation energy": -0.771}, "magnetic_order": "ferromagnetic", "vCPU_hours": 64, "longest_run": "Our DFT code, r²SCANh relaxation (21 atoms, 63 k-points, 5 steps): 38 min on 16 vCPUs (Intel Xeon)"}, {"method": "HSE06, corrected for spin–orbit coupling", "program": "our DFT code", "structure_from": "HSE06", "spin_orbit_shift_from": {"formation energy": "r²SCAN+SOC in our DFT code"}, "values": {"formation energy": -0.725}, "vCPU_hours": 3.8, "longest_run": "Our DFT code, r²SCAN+SOC single point with density of states (21 atoms, 128 k-points, 1,024-point k-mesh for the density of states): 14 min on 16 vCPUs (Intel Xeon)", "notes_on_the_results": {"notes": ["Its formation energy is from fcc Yb (space group Fm-3m), fcc Ni (space group Fm-3m, antiferromagnetic in the lowest state that our search found in HSE06, unlike the real metal) and black P (space group Cmce; measured enthalpies usually start from red P or else from white P, which lies higher)."]}}]}, "without_a_value": [{"methods": ["SCAN in VASP"], "why": "Our set-up doesn't run it."}, {"methods": ["r²SCAN0 in our DFT code"], "why": "It gave no result. The electrons lost their state as the crystal relaxed in r²SCAN0."}, {"methods": ["AM05 in VASP", "BEEF-vdW in VASP", "vdW-DF2 in VASP", "rev-vdW-DF2 in VASP", "optB86b-vdW in VASP", "optB88-vdW in VASP", "vdW-DF-cx in VASP", "vdW-DF3-opt2 in VASP", "LAK in VASP", "r²SCAN in VASP", "revTPSS in VASP", "MS2 in VASP"], "why": "It gave no result. The electrons did not reach self-consistency."}, {"methods": ["PBE+U in our DFT code"], "why": "It ran, and gave no value of this that we count."}, {"methods": ["OFR2 in VASP"], "why": "It gave no result. It was stopped before it finished."}], "notes_on_the_results": {"notes_on_several_methods": [{"methods": ["LDA", "BLYP", "PBE", "PBEsol", "revPBE", "RPBE", "PBE+D3", "revPBE+D3", "rVV10", "r²SCAN", "r²SCAN+D3", "r²SCAN+D4", "r²SCAN+rVV10", "r²SCAN+rVV10, corrected for spin–orbit coupling", "r²SCAN, corrected for spin–orbit coupling", "B3LYP", "HSE06+D3", "HSEsol", "r²SCANh"], "note": "Its formation energy is from fcc Yb (space group Fm-3m), ferromagnetic fcc Ni (space group Fm-3m) and black P (space group Cmce; measured enthalpies usually start from red P or else from white P, which lies higher)."}]}}